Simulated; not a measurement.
{"formula": "BiCr2SbO8", "space_group": "Cmmm", "property": "band gap", "method": {"name": "HSE06, without phonons or spin–orbit coupling, but for the values that name the coupling", "program": "dft", "known_error": "In our tests on 44 magnetic insulators of 3d metals, HSE06 missed the measured gap, mostly an edge of absorption, by 0.7 eV on average, and was usually too wide."}, "notes": ["Whether the gap is direct is judged in the zone of the magnetic cell, which is twice as large as the crystal's primitive cell and folds its bands.", "That is with the moments along c, and is only an estimate, since a magnet's band edges may be other states in the two methods.", "The remaining notes are on the crystal's structure and ground state.", "r²SCAN+U can choose the wrong magnetic order, or give one to a crystal that really has none."], "values": {"band_gap_eV": 1.9, "gap_type": "direct", "least_direct_gap_eV": 1.9, "band_gap_with_spin_orbit_eV": 1.93, "sizes_of_the_largest_moments_within_atomic_spheres_μB": {"Cr": 2.46}}, "structure": {"cell": {"a": 6.468, "b": 6.606, "c": 6.329}, "sites": [["Bi", "2a", 0, 0, 0], ["Cr", "4l", 0, 0.5, 0.2571], ["Sb", "2d", 0, 0, 0.5], ["O", "4g", 0.3175, 0, 0], ["O", "4h", 0.305, 0, 0.5], ["O", "8n", 0, 0.1995, 0.2634]], "relaxed_in": "r²SCAN+U (U = 1 eV on Cr)", "starting_structure": "a calculated one from the Alexandria database"}, "ground_state": {"method": "r²SCAN+U", "program": "dft", "energy_above_hull_meV_per_atom": 77, "band_gap_eV": 0.75, "band_gap_with_spin_orbit_eV": 0.78, "magnetic_order": "antiferromagnetic"}, "notes_on_the_results": {"notes": ["The gap with spin–orbit coupling is HSE06's, plus the 0.03 eV that the coupling adds to the gap in r²SCAN+U on this structure.", "The coupling changes the ground state's gap, and its direct gaps on average, by so little that the bands are taken not to be inverted by it."]}, "run_times": {"this_property": ["HSE06 single point with band energies (24 atoms, 30 k-points, bands at 6 k-points, spin-polarised): 82 s on 16 vCPUs (AMD EPYC)."]}}